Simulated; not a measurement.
{"formula": "Mn3As", "space_group": "Cmcm", "property": "orbital make-up of the electronic states", "method": {"name": "r²SCAN, with Löwdin's projections of the states", "program": "our DFT code", "known_error": "In our tests on 61 crystals, our DFT code and VASP agreed within 0.05 eV on a centre and 1 point on a share nine times in ten, but another choice of orbitals often changes a share by 10 to 60% of itself, and typically moves a centre by 0.1 eV, or by 0.3 for an early metal's d and 0.7 for a metal's p."}, "notes": ["Our DFT code projects the states on free atoms' orbitals, made orthogonal by Löwdin's method, and our own script averages over energy, so counts and shares are approximate.", "A shell's centre is the mean energy of the middle 80% of its filled states, over all its element's atoms, and its marks are the means around their 10% and 90% points. Its count includes its share of the bonds, so a formally empty shell has one too.", "Energies are from the Fermi level, and states are counted down to −12 eV, or −17 for As 4s and As 4p. A shell may have gaps between its marks, so its centre is a mean and needn't be a level. Weight in a distant band can pull a mark far out, and the centre too.", "Densities of states are of both spins, and are converged to about 5%, except beside narrow peaks and in dips. Those at the Fermi level are averaged over about 0.1 eV, so beside a steep edge they take in its tail.", "The rest of the states lies in shells that aren't named, such as most elements' outer s, or in no orbital, as between the atoms. Most metals' empty p shells aren't projected on, so their neighbours' counts and shares take in part of that weight.", "The remaining notes are on the crystal's structure and ground state.", "r²SCAN can give a metal moments that are too large, or that the real one lacks, and can choose the wrong order.", "r²SCAN's large moments on Mn made several metals' volumes over 5% too large in our tests."], "values": {"filled_shells": {"Mn 3d": {"electrons_per_atom": 5.6, "centre_eV": -3.27, "lower_mark_eV": -4.9, "upper_mark_eV": -1.1}, "As 4s": {"electrons_per_atom": 1.7, "centre_eV": -12.19, "lower_mark_eV": -13.0, "upper_mark_eV": -7.3}, "As 4p": {"electrons_per_atom": 4.3, "centre_eV": -4.32, "lower_mark_eV": -6.6, "upper_mark_eV": -1.5}}, "states_at_the_fermi_level_per_eV_per_atom": 0.57, "mean_states_per_eV_per_atom_in_ranges_from_the_fermi_level": {"−1.5 to 0 eV": 0.49, "−0.3 to 0 eV": 0.66, "0 to 0.3 eV": 0.7, "0 to 1.5 eV": 0.87}, "shares_at_the_fermi_level_percent": {"Mn 3d": 82, "As 4p": 3, "the rest": 15}, "states_at_the_fermi_level_per_eV_per_atom_of_its_element": {"Mn 3d": 0.62, "As 4s": 0.005, "As 4p": 0.065}}, "structure": {"cell": {"a": 3.846, "b": 16.518, "c": 3.851}, "sites": [["Mn", "4c", 0, 0.0562, 0.25], ["Mn", "4c", 0, 0.4448, 0.25], ["Mn", "4c", 0, 0.8149, 0.25], ["As", "4c", 0, 0.6613, 0.25]], "relaxed_in": "r²SCAN", "starting_structure": "a calculated one from the Materials Project"}, "ground_state": {"method": "r²SCAN", "program": "our DFT code", "energy_above_hull_meV_per_atom": 0, "magnetic_order": "antiferromagnetic"}, "notes_on_the_results": {"notes": ["Within 1.5 eV of the Fermi level the density of states, per eV and atom and averaged over about 0.1 eV, is highest (1.22) at +0.95 eV. Within 1.5 eV of the Fermi level it is lowest (0.34) at −0.45 eV."]}, "run_times": {"this_property": ["Our DFT code, r²SCAN single point with density of states (8 atoms, 900 k-points, 5,508-point k-mesh for the density of states, spin-polarised): 3.0 min on 16 vCPUs (AMD EPYC)."]}}